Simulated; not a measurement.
{"formula": "Na3ScNp2S6", "space_group": "C2/m", "property": "electric field gradients and quadrupole couplings", "method": {"name": "r²SCAN", "program": "dft", "known_error": "In our tests on 74 crystals, none a known magnet or with a U, 83 quadrupole couplings lay typically 10% from the measured ones, but small ones can be far off, and in four salts with nearly degenerate d orbitals Fe's Mössbauer splittings were mostly 1.6 to 3 times too large."}, "notes": ["The gradients are for atoms at rest. Vzz is the tensor's principal value of largest size. A coupling is the size of eQVzz/h, for the isotope's tabulated quadrupole moment Q (Stone, IAEA, INDC(NDS)-0833, 2021). A site's number counts its element's sites in the structure's order.", "Spin–orbit coupling is left out, which can move the gradients at and beside Np. In our tests it moved some heavy elements' by next to nothing, and Bi's in Bi₂Se₃ by over half.", "The gradients are those of the magnetic state, whose order, uneven filling of the orbitals or slight distortion can give a site a gradient or an asymmetry that the structure's symmetry forbids. Where it makes a site's atoms differ, the largest is given. An NQR line leaves out the hyperfine field of that order, which would split it.", "The remaining notes are on the crystal's structure and ground state.", "A partly filled 5f shell has several states in r²SCAN, and a calculation can end in one that is up to 0.1 eV per atom above the lowest, with another gap and another ranking of the magnetic orders.", "The ground state's moments on neptunium are the spins alone, without the orbital moments that spin–orbit coupling brings. The real moments on neptunium, and their order, may be quite different, or they may vanish.", "r²SCAN puts the filled 5f levels of neptunium too high and the empty ones too low, so the real gap may be much wider than r²SCAN's.", "With spin–orbit coupling a gap in r²SCAN is usually too narrow, so it needn't be nearer the real one than the gap without.", "r²SCAN can choose the wrong magnetic order, or give one to a crystal that really has none."], "caution": "The crystal's structure or ground state is in some doubt; see the notes after the results.", "structure": {"cell": {"a": 6.915, "b": 11.983, "c": 6.988, "beta": 109.32}, "sites": [["Na", "2a", 0, 0, 0], ["Na", "4g", 0, 0.3334, 0], ["Sc", "2d", 0, 0.5, 0.5], ["Np", "4h", 0, 0.1667, 0.5], ["S", "4i", 0.2605, 0, 0.725], ["S", "8j", 0.2335, 0.3424, 0.7275]], "relaxed_in": "r²SCAN", "starting_structure": "a calculated one from the Alexandria database"}, "values": {"sites": {"Na1": {"Vzz_1e21_V_per_m2": 0.53, "asymmetry": 0.68, "Vzz_axis": "towards a neighbouring S", "isotope": "23Na", "quadrupole_coupling_size_MHz": 1.33, "highest_NQR_line_MHz": 0.713}, "Na2": {"Vzz_1e21_V_per_m2": -0.31, "asymmetry": 0.04, "Vzz_axis": "at 17° to its shortest bond (to S)", "isotope": "23Na", "quadrupole_coupling_size_MHz": 0.785, "highest_NQR_line_MHz": 0.392}, "Sc": {"Vzz_1e21_V_per_m2": -0.24, "asymmetry": 0.1, "isotope": "45Sc", "quadrupole_coupling_size_MHz": 1.3, "highest_NQR_line_MHz": 0.279}, "Np": {"Vzz_1e21_V_per_m2": null}, "S1": {"Vzz_1e21_V_per_m2": 1.68, "asymmetry": 0.3, "isotope": "33S", "quadrupole_coupling_size_MHz": 2.83, "highest_NQR_line_MHz": 1.43}, "S2": {"Vzz_1e21_V_per_m2": 1.74, "asymmetry": 0.38, "isotope": "33S", "quadrupole_coupling_size_MHz": 2.91, "highest_NQR_line_MHz": 1.49}}}, "ground_state": {"method": "r²SCAN", "program": "dft", "energy_above_hull_meV_per_atom": 13, "magnetic_order": "ferromagnetic", "kind_of_order_is_decided_in_this_method": false}, "notes_on_the_results": {"notes": ["In 10²¹ V/m², Vzz comes out as +17.5 (asymmetry 0.05) at Np. That isn't given as a value, since the f shell may be partly filled, and this calculation can't be relied on for which of its orbitals are filled.", "The remaining notes are on the crystal's structure and ground state.", "The magnetic order is undecided, since the lowest states are too close to rank with confidence.", "The gap depends on the order: in r²SCAN and on the same k-points, another state, with opposed spins and no net moment, has a gap that is 0.13 eV wider."]}, "run_times": {"this_property": ["r²SCAN single point with electric field gradients (12 atoms, 160 k-points, spin-polarised): 8.2 min on 16 vCPUs (Intel Xeon)."]}}